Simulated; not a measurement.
{"formula": "LaP", "space_group": "Fm-3m", "property": "a calculation that gave no result", "of": "the gap in a hybrid whose exact exchange follows the crystal's screening at every distance", "method": {"name": "a range-separated dielectric-dependent hybrid, starting from the crystal as relaxed in r²SCAN", "program": "dft", "in_general": "DD-RSH-CAM (Chen et al., 2018, Phys. Rev. Materials 2, 073803) has full exact exchange at short range, and at long range a share 1/ε∞, by r²SCAN. Elements beyond Ni bring spin–orbit coupling, except beside some lanthanides. Zero-point motion is omitted. On 37 semiconductors without O or Cu, at measured cells, its mean error was 0.16 eV, and plain HSE06's 0.22. Many oxides' gaps are 0.5 to 1 eV too wide. The DFT code gives the permittivity, the screening and the levels. Our own scripts fit the range, and find the band edges, taking levels between the k-mesh's points from a like hybrid of shorter range."}, "notes": ["Its times may leave out other runs that it had begun."], "structure": {"cell": {"a": 6.071}, "sites": [["La", "4a", 0, 0, 0], ["P", "4b", 0.5, 0.5, 0.5]], "relaxed_in": "r²SCAN", "starting_structure": "a measured one from the Crystallography Open Database"}, "notes_on_the_results": {"notes": ["The electrons settled in a state without a gap in DD-RSH-CAM, although r²SCAN has one, so the result can't be trusted."]}, "run_times": {"this_calculation": ["r²SCAN DFPT permittivity and Born charges with their ground state (2 atoms, 9×9×9 k-mesh, 12×12×12 non-uniform k-mesh for the field's response in a reduced basis): 25 s on 4 vCPUs (AMD EPYC).", "RPA@r²SCAN dielectric matrix at one q-point with its ground state, unfinished (2 atoms, 2×2×2 k-mesh, 502 empty bands, 150 eV screening cutoff): 2 s on 4 vCPUs (AMD EPYC).", "RPA@r²SCAN dielectric matrix at one q-point with its ground state (2 atoms, 3×3×3 k-mesh, 502 empty bands, 150 eV screening cutoff): 3 s on 4 vCPUs (AMD EPYC).", "DD-RSH-CAM single point (2 atoms, 7×7×7 k-mesh): 9 s on 16 vCPUs (Intel Xeon).", "DD-RSH-CAM's screened stand-in single point with band energies (2 atoms, 7×7×7 k-mesh, bands at 1 k-point): 13 s on 16 vCPUs (Intel Xeon).", "Together these used 7.9 vCPU-minutes."]}}